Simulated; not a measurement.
{"formula": "Ga2AlCrO6", "space_group": "R3", "property": "effective masses", "method": {"name": "r²SCAN+U without spin–orbit coupling or phonons, as the bare bands' conductivity masses, averaged over each edge's carriers at 300 K", "program": "The DFT code and BoltzTraP2 26.3.1"}, "notes": ["A carrier's mass is the harmonic mean over directions.", "The distance to the next band is the least at one k-point, among the states within 0.1 eV of the edge.", "The masses are averaged over magnetic domains.", "The moments are held in their order, which a real crystal may have lost at 300 K. Another order, even of nearly the same energy, can halve or double a heavy mass.", "These masses can depend strongly on the U, and with the same U two codes differed by a quarter in one of our tests. Real carriers in such a crystal may hop as small polarons, which are left out.", "The remaining notes are on the crystal's structure and ground state.", "In our tests on oxides, the gap in r²SCAN with a U missed measured ones by 0.5 eV on average, and was about as often too wide as too narrow.", "r²SCAN+U can choose the wrong magnetic order, or give one to a crystal that really has none."], "caution": "Some of these results are doubtful; see the notes after them.", "structure": {"cell": {"a": 4.935, "c": 13.35}, "sites": [["Ga", "3a", 0, 0, 0], ["Ga", "3a", 0, 0, 0.4992], ["Al", "3a", 0, 0, 0.2069], ["Cr", "3a", 0, 0, 0.7055], ["O", "9b", 0.0292, 0.3488, 0.2741], ["O", "9b", 0.0373, 0.6712, 0.7772]], "relaxed_in": "r²SCAN+U (U = 1 eV on Cr)", "starting_structure": "a calculated one from the Alexandria database"}, "values": {"electron_mass_mₑ": 3.5, "electron_masses_by_direction_mₑ": {"in the ab plane": 3.5, "along c": 3.4}, "electron_density_of_states_mass_mₑ": 3.7, "effective_density_of_conduction_states_at_300_K_per_cm3": 1.8e+20, "distance_to_the_next_conduction_band_of_its_spin_eV": 0.11, "hole_mass_mₑ": 7.1, "hole_masses_by_direction_mₑ": {"in the ab plane": 7.2, "along c": 6.8}, "hole_density_of_states_mass_mₑ": 8.6, "effective_density_of_valence_states_at_300_K_per_cm3": 6.4e+20, "distance_to_the_next_valence_band_of_its_spin_eV": 0.06}, "ground_state": {"method": "r²SCAN+U", "program": "dft", "energy_above_hull_meV_per_atom": 20, "magnetic_order": "antiferromagnetic"}, "notes_on_the_results": {"notes": ["The magnetic cell is twice as large as the crystal's primitive cell. That folds the bands, so the next band can be the same one, brought from another wavevector."], "on_the_method": {"known_error": "We have no test on magnets or on bands as narrow as its electrons' and holes', whose masses depend strongly on the functional and the U, and whose real carriers often hop as small polarons."}}, "run_times": {"this_property": ["r²SCAN+U single point with band energies, 5 runs (20 atoms, 256 k-points, spin-polarised): from 54 s (bands at 162 k-points) to 94 s (bands at 320 k-points) on 16 vCPUs (AMD EPYC), summing to 5.8 min.", "BoltzTraP2, band interpolation and Boltzmann transport (20 atoms, 12 bands, 636 irreducible k-points): 23 s on 4 vCPUs (AMD EPYC).", "Together these used 95 vCPU-minutes."]}}